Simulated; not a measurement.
{"film": "amorphous In–Ga–Zn oxide (In:Ga:Zn = 5:1:6)", "defect": "one H in an oxygen vacancy", "method": "Plane-wave PAW DFT in VASP 6.6.1, with the potentials In_d, Ga_d_GW, Zn, O and H, at 450 eV, in a periodic amorphous cell of about 72 metal atoms, made self-consistent at the one k-point (¼, ¼, ¼). Each run begins with a rough one in PBEsol, which in a charged cell gives a BRMIX warning, as it starts from neutral atoms. Every run is a single point at a structure that r²SCAN relaxed in our DFT code, in a cell that a learned potential had quenched. A defect's structure is a minimum from a search about one site. It needn't be the lowest there, nor its charge the stable one. The cell has one defect for about 100 O, and a uniform background cancels any charge. Its O are matched to the perfect film's by the least movement, which also names any vacant site, and a distance from the defect is from the nearest of that site and its H. r²SCAN and LAK are meta-GGAs, and HSE06 is a screened hybrid. A hyperfine coupling, as ESR or ENDOR sees it, is between the cell's one unpaired electron and a nucleus, with the atoms at rest, scalar relativity and no spin–orbit coupling. It has an isotropic (Fermi contact) part and a dipolar one, and its principal values include both. The core's polarisation is included for O, and left out for the metals. The nuclear g-factors are 5.586 for ¹H, −0.758 for ¹⁷O, 1.231 for ¹¹⁵In, 1.344 for ⁶⁹Ga and 0.350 for ⁶⁷Zn, from PySCF's table. An atom's spin is that within its own sphere, so the atoms' spins add up to less than one, and H's small sphere holds only about 37% of a neutral H atom's. The spread is the share of the atoms over which the spin lies, by the participation ratio of their spins' sizes. The pattern's standard deviation is that in field of all the ESR lines together, resolved splittings included, from the couplings of all the cell's In, Ga and H, taken as those isotopes, over all directions, at a g of 2 and in a much greater field. It isn't one line's width, and where one nucleus gives most of it, ESR may see separate lines. In, Ga and Zn count as bonded to O within 2.65, 2.35 and 2.5 Å, and to H within 2.45, 2.2 and 2.25, and H to O within 1.3. Sites with no such form, which can be most of them, give no value. Two sites that lead to one form count once, and a quantity is over those that have it in all its methods.", "film's_making": "The film is modelled by 7 cubic, periodic and stoichiometric cells of 162 atoms, with no surface and no hydrogen of their own. A learned potential cooled each from a melt, at 10 K/ps from 1,900 to 700 K, at no pressure. 1 more of this film's cells was dropped for beginning to crystallise. r²SCAN relaxed the cells to zero pressure, though a cube keeps a shear stress of about 1 GPa, and aged them: it put a vacancy (neutral, and +2) or a proton at each O, or a hydride beside each metal atom, relaxed, undid that and relaxed again, and kept any form that was over 0.04 eV lower with no O–O or metal–metal bond. A wider search can still find lower ones. A sputtered or ALD film isn't made so, and its structure may differ.", "known_errors": "Such a form is almost never the stable one, and many sites have none. Of about 2,100, 99% lay over the mean of the two neighbouring charges in HSE06, and a neutral H atom by 1.7 to 3.2 eV. In eight small radicals in r²SCAN, each element's largest principal values were on average within 3% of those of PySCF with all electrons. In another, whose spin lies in a p orbital of O, r²SCAN's isotropic part there was 50% too large, and HSE06's 4%. At a Zn with spin in its d shell, the core's term that is left out can exceed the isotropic coupling. In six defects' cells in r²SCAN, four k-points moved the largest isotropic coupling by at most 3%, though in three the gap closed, so a larger cell, which wasn't tried, might not hold the electron so. LAK's and HSE06's values are at r²SCAN's structure, and would differ at their own. No second code has repeated a film.", "lab_check": "Against the largest principal values at ten nuclei, of interstitial Zn in ZnSe, H in CaF₂, muonium in MgO and the radicals ZnH, GaO and InO, HSE06's median miss was 5%, with eight within 30%, which passes our bars of 15% and three quarters. r²SCAN's was 5%, and LAK's 6%. But the only Ga and In among them, in GaO and InO, were 46 and 68% too small in HSE06, 30 and 44% in r²SCAN, and 10 and 12% in LAK. We found no measured coupling of a vacancy, or in a film.", "summary_of": "Hyperfine couplings", "density_g/cm³": 6.14, "cells": 6, "the standard deviation of the whole ESR pattern at charge 0 (with one electron trapped on metals), in mT": {"values": 14, "how_many_of_those_are_of_a_form_that": {"is shallow in r²SCAN, and may ionise in a larger cell": 12, "is a separate and much higher structure": 2, "lies over another that a wider search found at its site": 4, "relaxes to another structure in HSE06": 1}, "mean": {"r²SCAN": 278.0, "LAK": 289.9, "HSE06": 296.9}, "standard_deviation": {"r²SCAN": 208.9, "LAK": 226.3, "HSE06": 219.4}, "most": {"r²SCAN": 738.2, "LAK": 794.4, "HSE06": 771.9}}, "¹H's isotropic coupling at an H that isn't a hydroxyl's at charge 0 (with one electron trapped on metals), in MHz": {"values": 14, "how_many_of_those_are_of_a_form_that": {"is shallow in r²SCAN, and may ionise in a larger cell": 12, "is a separate and much higher structure": 2, "lies over another that a wider search found at its site": 4, "relaxes to another structure in HSE06": 1}, "mean": {"r²SCAN": 82, "LAK": 74, "HSE06": 75}, "standard_deviation": {"r²SCAN": 79, "LAK": 74, "HSE06": 80}, "least": {"r²SCAN": 11, "LAK": 8, "HSE06": 6}, "most": {"r²SCAN": 324, "LAK": 297, "HSE06": 322}, "mean_by_the_atom's_neighbours,_or_for_a_hydroxyl's_H_by_its_O's": {"InZn (3 values)": {"r²SCAN": 66, "LAK": 60, "HSE06": 59}, "Zn2 (3 values)": {"r²SCAN": 65, "LAK": 58, "HSE06": 55}}}, "¹¹⁵In's isotropic coupling at the metal with the most spin at charge 0 (with one electron trapped on metals), in MHz": {"values": 9, "how_many_of_those_are_of_a_form_that": {"is shallow in r²SCAN, and may ionise in a larger cell": 7, "is a separate and much higher structure": 1, "lies over another that a wider search found at its site": 2, "relaxes to another structure in HSE06": 1}, "mean": {"r²SCAN": 3752, "LAK": 3953, "HSE06": 4018}, "standard_deviation": {"r²SCAN": 1711, "LAK": 1871, "HSE06": 1723}, "least": {"r²SCAN": 1744, "LAK": 1885, "HSE06": 1974}, "most": {"r²SCAN": 7193, "LAK": 7740, "HSE06": 7521}, "mean_by_the_atom's_neighbours,_or_for_a_hydroxyl's_H_by_its_O's": {"3 O (3 values)": {"r²SCAN": 3569, "LAK": 3776, "HSE06": 3791}, "4 O (4 values)": {"r²SCAN": 2690, "LAK": 2765, "HSE06": 2983}}}}